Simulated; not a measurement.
{"step": "Mo((CH3)3CN)2Cl2* → Mo(CH3C(CH2)(CH3)N)((CH3)3CN)Cl2* + H*", "covered_by": "C2H5*, 6 in the cell, or 3.4 a nm²", "face": "Mo(110)", "about": "Part of a network of reactions for the thermal atomic layer deposition of Mo on itself. The slab was cut from the crystal at rev-vdW-DF2's lattice (a = 3.149 Å), and is 6.7 Å thick, with its lowest 50% of atoms held. In rev-vdW-DF2's tests of this slab with Cl, CO and an adatom, a finer k-mesh than the energies' moved an energy of adsorption by up to 0.03 eV (1.5%), a wider cell (where the site was the same) by 0.02 eV (0.8%), and more held layers by 0.02 eV (0.9%), where the percentages are of those energies' mean size. ", "method": "Plane-wave PAW DFT in our DFT code. rev-vdW-DF2 made the structures and vibrations, from starts that learned potentials proposed, and r²SCAN+rVV10, optB88-vdW and RPBE are single points on those structures. optB88-vdW is close kin to rev-vdW-DF2, so their agreement shows little. RPBE has no dispersion, so it binds large fragments too weakly, to the slab and to each other. A star marks what is adsorbed. Energies are electronic, with no zero-point energy unless they say so. PET-MAD ran with D3 dispersion. The slab is Mo100, with its lowest 50 atoms held, in a cell of 1.75 nm² by 25 Å, with a dipole correction. Its k-mesh is 2×2 shifted for structures and 3×3 for energies, which are extrapolated from a Gaussian smearing of 0.2 eV. Each energy had a search for lower electronic states. rev-vdW-DF2's also tested for a magnet, and the other methods have spin only where it found one. In a bond or a structure the slab's atoms are marked (s) and the layer's (l), and z is from the slab's highest atom under the layer alone. Atoms count as bonded within 1.22 times the sum of their covalent radii plus 0.1 Å, and hollows of different stacking aren't told apart. Wavenumbers are with the slab held still, so by the reduced mass the stretch of a bond to one of its atoms is too low, by up to about half where that atom is much the lighter. The layer is held still too, so the stretch of a heavy atom's bond to one of its light atoms can be several times too low. The layer's copies are spectators, and whatever the equation names is added to them. Every structure has that same count, which stay whole on the slab but are arranged anew, and its energy is taken against the layer alone, as its own search arranged it, which needn't be the lowest way. What is added can squeeze the spectators into the rest of a small cell, which can cost more than on a wide face at this coverage. Only a metal atom that is added, bare or in a complex, may bond to spectators, and not if one of its ligands is their like. Any other bond to one counts as another species, and so as another step. Whether such a layer would form, or last at a process's temperature, isn't tested here. Each reactant and product is at its lowest found, in a cell of its own with the whole layer. But Mo((CH3)3CN)2Cl2* was sought by landing the free molecule, so a lower form may lie behind a barrier. A path may pass through such a form, and the values still count from the given one.", "the_layer_alone_in_rev-vdW-DF2": {"copies_by_their_bonds": {"C to 1 Mo; C to 3 Mo; H to 1 Mo": 3, "C to 1 Mo; C to 3 Mo; H to 1 Mo (×2)": 2, "C to 1 Mo; C to 3 Mo; H to 1 Mo (×3)": 1}}, "search": "The learned potential PET-MAD began 18 scans and 40 guesses with the bonds half made, tried tops in 64 further arrangements of the spectators, and refined the lowest. A further search put DFT's top on the clean face among the spectators. DFT tried only the lowest few paths, and a lower one may exist. Moves between sites, of the spectators too, are taken to be faster than the step.", "known_errors": ["Against 15 barriers of small molecules on Ru, Rh, Ir and NiAl, derived from measurements (three are those of functionals that match molecular beams, one of them RPBE), the mean absolute error was 0.41 eV (46% of the mean size) in rev-vdW-DF2, 0.50 (55%) in r²SCAN+rVV10, 0.35 (39%) in optB88-vdW and 0.16 (18%) in RPBE. On average rev-vdW-DF2 put the 7 from the gas 0.56 eV (77%) too low, the 5 splittings on the surface 0.29 eV (31%) too low and the 3 recombinations 0.28 eV (22%) too high. In rev-vdW-DF2, 29 differences between them of over 0.2 eV (0.87 on average) were 58% off, and 86% had the right sign. So rev-vdW-DF2 missed our pass mark (0.2 eV and 25%, with differences under 50% off and 85% right in sign). RPBE met it. Trends between faces are barely tested. No measured case had a halogen, a precursor or a large ligand, or was on Mo or a silicide.", "In all 26 whole reactions that were checked against tabulated enthalpies (of metal halides, carbonyls and RuO₄), all four methods put the way from the gaseous precursor to the film too far uphill, by a mean 1.6 to 1.9 eV a molecule (47% to 57% of the mean size). Their spread doesn't show this error, and how it's shared among the steps is unknown.", "That check is of clean faces. Among spectators only two values were checked, water's binding among O on Ru and CO's barrier to burning among O on Rh (with 0.44 of a layer, against the measured 0.5), and the mean absolute error was 0.18 eV (20% of the mean size) in rev-vdW-DF2, 0.33 (37%) in r²SCAN+rVV10, 0.18 (21%) in optB88-vdW and 0.27 (30%) in RPBE. These are too few for a pass.", "A lower arrangement may exist. A fragment that is no step's reactant has seldom had such a start.", "Of 161 random states and tops on covered faces, a search twice as long from another seed found one lower by over 0.1 eV for 29 (18%), by 1.12 eV at most, and only a higher one for 25. It found one for 1 of the 2 that had none.", "In 14 random cases with no spin in the narrower cells, VASP's r²SCAN+rVV10 gave the saddles' heights over their two ends within 0.008 eV of this program's on average (1.0% of their mean size), and 0.04 eV at worst."], "outcome": "The top is a saddle that was converged on DFT's forces, with a negative curvature along its mode. DFT relaxations from its two sides gave the structures before and after it. Those could stop at 0.05 eV/Å, so either may be a shelf and no true minimum.", "top_above_the_reactants_eV": {"covered": {"rev-vdW-DF2": 0.69, "r²SCAN+rVV10": 0.53, "optB88-vdW": 0.9, "RPBE": 1.41, "range": "0.88 eV, 100% of their mean size (0.37 eV without RPBE)"}, "clean": {"rev-vdW-DF2": 0.7, "r²SCAN+rVV10": 0.73, "optB88-vdW": 0.81, "RPBE": 0.86}}, "top_above_the_free_molecule_eV": {"covered": {"rev-vdW-DF2": -3.3, "r²SCAN+rVV10": -3.98, "optB88-vdW": -3.36, "RPBE": 1.33, "range": "5.31 eV, 177% of their mean size (0.68 eV without RPBE)", "signs": "differ, but only by RPBE's"}, "clean": {"rev-vdW-DF2": -4.83, "r²SCAN+rVV10": -5.39, "optB88-vdW": -4.73, "RPBE": -1.46}}, "rise_of_the_top_from_the_clean_face_eV": {"rev-vdW-DF2": 1.53, "r²SCAN+rVV10": 1.41, "optB88-vdW": 1.37, "RPBE": 2.79, "range": "1.42 eV, 80% of their mean size (0.16 eV without RPBE)", "signs": "agree"}, "entrance": "PET-MAD pressed the molecule through the layer onto the slab and lifted it off in several ways, and DFT relaxed only the highest point of the lowest one or two, with the height of its centre held and springs that keep its bonds from stretching far, which can raise it. A point whose layer then moved by over 0.8 Å is passed over, so the easiest way in may be lower. It lay 4.0 Å from the slab, and at -0.46 eV against the free molecule in rev-vdW-DF2. So no clear barrier over the gas was seen, but the potential may hide one further in.", "rates": {"about": "By transition-state theory, at kT/h over the highest in free energy of the top and the two sides, with no tunnelling, diffusion or count of equivalent paths. Where two fragments meet, a constant is per site, and is to be multiplied by both coverages. The adsorbate's atoms vibrate harmonically on a rigid slab, with imaginary modes and those under 50 cm⁻¹ raised to that, which understates the entropy of what is loosely bound. They leave out the layer's own vibrations and the entropy of its arrangements. The products apart have no energy here, so no rise to them is counted.", "°C": [200, 300, 400], "forward": {"rev-vdW-DF2_zero_point_change_to_the_top_eV": -0.17, "rev-vdW-DF2_prefactor_over_the_top_at_300_°C_per_s": "1.7e+12", "log10_rate_constant_per_s": {"rev-vdW-DF2": [6.7, 7.7, 8.4], "r²SCAN+rVV10": [8.4, 9.1, 9.6], "optB88-vdW": [4.5, 5.9, 6.8], "RPBE": [-1.0, 1.3, 3.0], "range": [9.4, 7.8, 6.6], "range_without_RPBE": [3.9, 3.2, 2.8]}}, "from_the_gas": {"about": "Of an ideal gas that is trapped at every collision, and then either leaves or takes this step, on 15 sites a nm². It assumes a free way to where the path begins, which may be a ready hole in the layer, so the real chance may be orders of magnitude lower.", "collisions_per_site_and_s_at_10_Pa": [4600.0, 4200.0, 3900.0], "log10_chance_per_collision_if_the_way_in_is_free": {"rev-vdW-DF2": [0.0, 0.0, 0.0], "r²SCAN+rVV10": [0.0, 0.0, 0.0], "optB88-vdW": [0.0, 0.0, 0.0], "RPBE": [-21.6, -19.3, -17.7], "range": [21.6, 19.3, 17.7], "range_without_RPBE": [0.0, 0.0, 0.0]}}}, "in_rev-vdW-DF2": {"apart": {"Mo((CH3)3CN)2Cl2*": "Mo to 3 Mo; N to 1 Mo (×2); Cl to 2 Mo (×2)"}, "along_the_path": {"before": {"eV_against_the_top_on_the_structures_mesh": -0.46, "parting_C2–H4_Å": 1.12, "bonded": "Mo to 4 Mo; N to 2 Mo (×2); Cl to 3 Mo"}, "top": {"eV_against_the_top_on_the_structures_mesh": 0.0, "parting_C2–H4_Å": 1.52, "bonded": "Mo to 4 Mo; C to 1 Mo; H to 2 Mo; N to 2 Mo (×2); Cl to 3 Mo"}, "after": {"eV_against_the_top_on_the_structures_mesh": -0.51, "parting_C2–H4_Å": 2.28, "bonded": "Mo to 4 Mo; C to 1 Mo; H to 3 Mo; N to 2 Mo (×2); Cl to 3 Mo"}}, "at_the_top": {"bonds_to_the_slab_Å": {"Mo1–Mo(s)": [2.52, 2.66, 2.86, 3.1], "C2–Mo(s)": [2.4], "H4–Mo(s)": [1.86, 2.04], "N15–Mo(s)": [2.09, 2.32], "N29–Mo(s)": [2.12, 2.25], "Cl30–Mo(s)": [2.61, 2.65, 2.66]}, "own_bonds_Å": {"C2–C6": 1.54, "C6–C7": 1.54, "C6–C11": 1.53, "Mo1–N15": 2.0, "C6–N15": 1.5, "C16–C20": 1.54, "C20–C21": 1.53, "C20–C25": 1.52, "Mo1–N29": 2.04, "C20–N29": 1.51, "Mo1–Cl30": 2.94, "Mo1–Cl31": 2.38}, "bader_charge_e": -2.42, "bader_charges_e": {"Mo1": 1.06, "C2": -0.23, "C6": 0.33, "C7": 0.02, "C11": 0.0, "N15": -1.17, "C16": -0.01, "C20": 0.33, "C21": -0.02, "C25": -0.0, "N29": -1.19, "Cl30": -0.63, "Cl31": -0.63}, "work_function_eV": {"the_layer_alone": 3.22, "with_it": 3.28}, "wavenumbers_cm-1": "1038i 66 79 85 102 104 110 128 142 155 161 171 184 191 203 212 215 221 234 239 245 277 295 320 324 339 360 384 408 428 432 471 489 527 528 555 584 635 764 785 861 875 876 896 907 907 922 938 951 994 1000 1001 1097 1132 1134 1172 1186 1203 1206 1296 1336 1340 1353 1363 1367 1388 1398 1407 1420 1426 1432 1435 1441 1450 1453 1474 2700 2782 2853 2928 2943 2945 2954 2963 2971 2987 2998 3007 3015 3031 3053 3061 3061", "to_the_nearest_spectators_Å": ["H3–H(l) 1.89", "H26–H(l) 2.05", "H13–H(l) 2.20"], "structure_Å": "Mo1 0.00 0.00 1.95; C2 -4.33 0.60 2.28; H3 -4.30 1.70 2.36; H4 -4.84 -0.31 1.18; H5 -5.16 0.25 2.92; C6 -3.03 -0.04 2.79; C7 -2.58 0.73 4.04; H8 -3.41 0.78 4.76; H9 -1.74 0.23 4.55; H10 -2.25 1.74 3.80; C11 -3.32 -1.49 3.21; H12 -2.44 -1.93 3.69; H13 -3.57 -2.12 2.34; H14 -4.15 -1.51 3.93; N15 -1.98 0.01 1.72; C16 0.53 -1.93 4.14; H17 1.33 -1.17 4.14; H18 0.69 -2.56 5.04; H19 -0.44 -1.43 4.27; C20 0.56 -2.82 2.88; C21 1.92 -3.52 2.83; H22 1.91 -4.30 2.02; H23 2.76 -2.84 2.69; H24 2.08 -4.10 3.76; C25 -0.51 -3.90 3.02; H26 -0.42 -4.63 2.18; H27 -0.36 -4.47 3.95; H28 -1.52 -3.49 3.00; N29 0.30 -2.00 1.64; Cl30 2.91 -0.42 2.00; Cl31 0.56 1.78 3.44; Mo(s) -1.22 -1.44 0.08; Mo(s) -2.09 1.14 -0.03; Mo(s) 1.54 -1.43 0.02; Mo(s) 0.62 1.23 -0.15; Mo(s) -4.81 1.12 -0.01; Mo(s) -3.90 -1.51 -0.18; Mo(s) 4.29 -1.42 -0.02; Mo(s) 3.31 1.16 -0.10; H(l) -3.75 3.26 3.27; H(l) -1.45 -6.25 2.90; H(l) -5.11 -3.63 1.93"}}, "doubts": ["Some of these results are doubtful; see the notes after them."], "notes_on_the_results": {"doubts": ["On PET-MAD 7 of 56 starts of Mo((CH3)3CN)2Cl2* broke up, so it may split where it reaches the slab, as most of those starts put it in a ready hole in the layer. Its state is only the lowest that stayed whole.", "In rev-vdW-DF2 1 of 5 starts of Mo((CH3)3CN)2Cl2* on the clean face didn't stay as they were. The lowest of those became Mo((CH3)3CN)2Cl* + Cl*, 0.01 eV below the given state, which may be short-lived.", "On PET-MAD 58 of 112 starts of Mo((CH3)3CN)2Cl2* on the clean face broke up, so it may split as it lands. Its state is only the lowest that stayed whole."]}, "run_times": ["a search for a fragment's layers with the learned potential PET-MAD (233 atoms): 8,988 s on 16 vCPUs (AMD EPYC).", "anneals by molecular dynamics, and relaxations with a learned potential, and not DFT (142 atoms): 58 s on one shared H100.", "relaxations with a learned potential, and not DFT (142 atoms): 1 s on one shared H100.", "rev-vdW-DF2 relaxation of a slab in our DFT code, 4 runs (142 atoms): 191 to 238 s each on 16 vCPUs (AMD EPYC).", "rev-vdW-DF2 single point on a slab in our DFT code, with a search for lower electronic states, 2 runs (142 atoms): 86 to 806 s each on 16 vCPUs (AMD EPYC, Intel Xeon).", "a search for a fragment's poses with the learned potential PET-MAD (131 atoms): 2,173 s on 16 vCPUs (AMD EPYC).", "a search for a step's saddles with the learned potential PET-MAD, 3 runs (131 to 173 atoms): 1,394 to 2,100 s each on 16 vCPUs (AMD EPYC, Intel Xeon).", "a search for a fragment's poses among spectators with the learned potential PET-MAD (173 atoms): 2,877 s on 16 vCPUs (Intel Xeon).", "rev-vdW-DF2 search for a saddle and its ends in our DFT code, with the learned potential PET-MAD choosing the steps, 3 runs (173 atoms): 882 to 3,642 s each on 16 vCPUs (AMD EPYC, Intel Xeon).", "r²SCAN+rVV10 single point on a slab in our DFT code, with a search for lower electronic states, 2 runs (142 to 173 atoms): 381 to 584 s each on 16 vCPUs (AMD EPYC, Intel Xeon).", "optB88-vdW single point on a slab in our DFT code, with a search for lower electronic states, 2 runs (142 to 173 atoms): 124 to 170 s each on 16 vCPUs (AMD EPYC).", "RPBE single point on a slab in our DFT code, with a search for lower electronic states, 2 runs (142 to 173 atoms): 85 to 140 s each on 16 vCPUs (AMD EPYC).", "a run of our DFT code that needed more memory (173 atoms): 967 s on 16 vCPUs (Intel Xeon).", "rev-vdW-DF2 single point on a slab in our DFT code, with a search for lower electronic states (173 atoms): 349 s on 32 vCPUs (AMD EPYC).", "rev-vdW-DF2 force constants of an adsorbate by finite differences in our DFT code, 6 runs (173 atoms): 1,044 to 1,892 s each on 16 vCPUs (AMD EPYC, Intel Xeon)."]}